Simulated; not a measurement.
{"formula": "Ag2HgSiTe3Se", "space_group": "Cm", "property": "surface energy and band edges", "of": {"face": "(0 0 1)", "terminations": ["half a plane of Ag, with Te at 1.27 Å beneath it as cut", "half a plane of Ag, with 2 Te at 1.64 Å beneath it as cut"]}, "method": {"name": "r²SCAN+rVV10 on a slab", "program": "dft"}, "notes": ["The cut leaves half of one plane on each side, and a face that ends in a whole plane can have very different values.", "The cut breaks 7.8 Ag–Te (2.72 to 2.83 Å) and 2.6 Ag–Se (2.60 Å) bonds per nm², for the two new faces together.", "The slab's two sides differ, so its energy and stress are their means, and any pair of numbers is in the order of the terminations.", "The slab is bare and stoichiometric. A learned potential (PET-OMat) chose its cut.", "The values leave out spin–orbit coupling.", "The remaining notes are on the crystal's structure and ground state.", "r²SCAN+rVV10 puts Cu's and Ag's filled d levels too high, so such a compound's gap is typically 0.6 to 1.1 eV too narrow, and can close."], "caution": "Some of these results are doubtful; see the notes after them.", "values": {"mean_surface_energy_J_per_m2": null, "ionisation_energy_eV": null, "electron_affinity_eV": null}, "structure": {"cell": {"a": 8.889, "b": 8.701, "c": 7.447, "beta": 125.55}, "sites": [["Ag", "4b", 0, 0.2259, 0], ["Hg", "2a", 0.4059, 0, 0.4877], ["Si", "2a", 0.9628, 0, 0.532], ["Te", "2a", 0.3158, 0, 0.7897], ["Te", "4b", 0.3719, 0.2748, 0.27], ["Se", "2a", 0.8376, 0, 0.7218]], "relaxed_in": "r²SCAN+rVV10", "starting_structure": "a calculated one from the Open Quantum Materials Database", "slab": {"atoms": 32, "thickness_A": 24.2, "surface_cell": {"a": 6.22, "b": 6.22, "gamma": 88.8}}}, "ground_state": {"method": "r²SCAN+rVV10", "program": "dft", "energy_above_hull_meV_per_atom": 45, "magnetic_order": "none"}, "notes_on_the_results": {"notes": ["As cut, the slab seems to have an electric field inside, from a polar cut or from charge that passes between its sides, and it wasn't relaxed. Another termination of this face needn't have one. Such a field tilts a slab's levels, and makes its energy depend on its thickness. So its figures are unreliable, and none is given as a value.", "The remaining notes are on the crystal's structure and ground state.", "The crystal's relaxation moved far from the starting structure."], "on_the_method": {"known_error": "None applies, since it gives no value."}}, "run_times": {"this_property": ["The learned potential PET-OMat, first guess at the structure, which DFT may not use (8 atoms): 9 s on 4 vCPUs (AMD EPYC).", "The learned potential PET-OMat, screening and relaxations of candidate slabs, 4 runs (at most 128 atoms): from 67 s (1 face) to 5.6 min (12 faces) on 16 vCPUs, summing to 11 min.", "r²SCAN+rVV10 single point, 24 runs: from 27 s (16 atoms, 64 k-points) to 9.4 min (64 atoms, 40 k-points, cell with vacuum) on 16 vCPUs (AMD EPYC), summing to 69 min.", "r²SCAN+rVV10 single point, 4 runs: from 22 s (8 atoms, 150 k-points) to 87 s (16 atoms, 84 k-points) on 4 vCPUs, summing to 3.2 min.", "r²SCAN+rVV10 single point (48 atoms, 12 k-points, cell with vacuum): 5 s on one H100 GPU.", "r²SCAN+rVV10 relaxation in a fixed cell, 5 runs (6 k-points, cell with vacuum): from 83 s (48 atoms, 7 steps) to 3.3 min (64 atoms, 9 steps) on 16 vCPUs (AMD EPYC), summing to 13 min.", "r²SCAN+rVV10 relaxation in a fixed cell (48 atoms, 6 k-points, cell with vacuum, 6 steps): 8 s on one H100 GPU.", "r²SCAN+rVV10 single point with band energies, 3 runs (64 atoms, 12 k-points, bands at 17 k-points, cell with vacuum): 4.2 to 4.5 min each on 16 vCPUs (AMD EPYC), summing to 13 min.", "r²SCAN+rVV10 single point with band energies (8 atoms, 75 k-points, bands at 1 k-point): 16 s on 4 vCPUs (AMD EPYC).", "HSE06 single point with band energies (8 atoms, 75 k-points, bands at 3 k-points): 34 s on 16 vCPUs (AMD EPYC).", "HSE06 single point (8 atoms, 75 k-points): 1.8 min on 16 vCPUs (Intel Xeon).", "HSE06 single point (48 atoms, 6 k-points, cell with vacuum): 47 min on 32 vCPUs (AMD EPYC).", "Together these used 54 vCPU-hours and 13 s of an H100.", "These runs were for 7 cuts of its faces together."]}}